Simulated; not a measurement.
{"formula": "BaCu5P3", "space_group": "Cmcm", "property": "optical response and colour of a metal", "method": {"name": "r²SCAN", "program": "dft", "known_error": "In our tests on 21 metals, its reflectance near 633 nm missed the measured one by 4 percentage points in the median, but by 19 to 28 in copper, TiN and AuAl₂, and in an earlier test by 38 in VN."}, "notes": ["The spectrum is that of independent particles, without local fields or spin–orbit coupling. The free electrons' damping isn't calculated, but taken as 0.1 eV. The transitions between bands are smeared by 0.1 eV, and their lifetimes, which would smooth peaks and dips, are left out.", "A reflectance is a flat surface's at normal incidence, and the colour is that of its mirror reflection in daylight. They and ε are means over polarisations. The film is free-standing and has that mean ε, and the sunlight is AM1.5G. The sphere is far smaller than the wavelength, and a value for a range is a mean over photon energy. The dip is the lowest clear local minimum from 390 to 750 nm, and its place is only rough.", "r²SCAN puts the filled d bands of Cu too high, so any transitions from them begin too low, in a true metal by some tenths of an eV.", "The lowest plasmon is taken as the first energy at which ε₁ rises through zero with an ε₂ under 2, or under 5 if that zero is sharp. The strongest peak of energy loss can lie far higher. Over 8 eV ε₁ often grazes zero, so the plasmon can be many eV wide, and another zero could have counted. Its energy hasn't been tested against measurement."], "values": {"unscreened_plasma_energy_of_free_electrons_eV": 3.38, "least_unscreened_plasma_energy_over_polarisations_eV": 2.17, "polarisation_of_plasmon_and_onset": "along a", "lowest_plasmon_eV": 13.94, "interband_onset_eV": null, "reflectance_percent": {"450 nm": 41, "550 nm": 38, "633 nm": 35, "650 nm": 34}, "permittivity_at_633_nm": {"ε1": 7.7, "ε2": 9.6}, "dip_in_reflectance": {"wavelength_nm": 720, "reflectance_percent": 31}, "interband_ε2": {"0.5 eV": 37, "0.75 eV": 31, "1 eV": 17, "1.25 eV": 11, "1.5 eV": 7.8, "2 eV": 9.5, "3 eV": 13, "5 eV": 8.3}, "colour_CIELAB": {"L*": 68, "a*": -2, "b*": -5, "C*": 5}, "sunlight_absorbed_by_an_opaque_piece_percent": 54, "daylight_through_a_10_nm_film_percent": 37, "width_of_hyperbolic_range_eV": 0.0, "absorption_of_a_small_sphere_in_water_um2_per_um3": {"400 to 700 nm": 12, "700 to 1350 nm": 10}, "mean_interband_ε2_from_800_to_2500_nm": 20}, "structure": {"cell": {"a": 3.86, "b": 12.181, "c": 11.973}, "sites": [["Ba", "4c", 0, 0.166, 0.25], ["Cu", "4a", 0, 0, 0], ["Cu", "8f", 0, 0.1902, 0.5649], ["Cu", "8f", 0, 0.4464, 0.146], ["P", "4c", 0, 0.8858, 0.25], ["P", "8f", 0, 0.3792, 0.5399]], "relaxed_in": "r²SCAN", "starting_structure": "a calculated one from the Alexandria database"}, "ground_state": {"method": "r²SCAN", "program": "dft", "energy_above_hull_meV_per_atom": 17, "magnetic_order": "none"}, "notes_on_the_results": {"notes": ["The free electrons' plasma energy is 3.38 eV (4.2 along a, 3.4 along b and 2.2 along c). The plasmon is given for light polarised along a, where the crystal conducts best. That polarisation's ε₁ first rises through zero at 1.63 eV, but with an ε₂ of 4.6 that is too damped to count as a plasmon. With such a loss a zero counts only if its width is under a fifth of its energy, and this one's width is 0.34 eV. The lowest zero that is sharp, or has little loss, is the plasmon at 13.94 eV.", "Up to 8 eV, the mean ε₂ of the transitions between bands has a local peak of 15 at 2.6 eV. For light polarised along a, the ε₂ of the transitions between bands is already over 1 at 0.3 eV, the lowest energy that is looked at, so no onset is given. A clear window, in which it stays under 1 just above the plasmon, is looked for only where the plasmon lies under 5 eV.", "At 633 nm, by axis, ε is 5.7 + 6.0i along a, 5.4 + 9.6i along b and 12 + 13i along c. Depending on the polarisation, it reflects 27% along a, 35% along b and 42% along c, a contrast of 14 points by the unrounded values.", "Between 0.5 and 5 eV, a small sphere of it in water absorbs with its most prominent peak at 1.54 eV, where its cross-section for each volume is 18 μm² per μm³ and ε is −2.5 + 5.2i for the polarisation that absorbs most. By 5 eV that cross-section has risen further, to 55. The sphere's plasmon needs ε₁ near −3.5 and a small ε₂.", "From 4.59 eV to 6.37 eV, ε₁ is negative for one polarisation and positive for another, and that is the widest of several such stretches. But to count as hyperbolic it has to be larger in size than ε₂ in both, and no such range is 0.05 eV wide. Within that stretch it comes nearest at 6.20 eV, where ε is −0.69 + 5.2i along a, 0.80 + 6.3i along b and 0.36 + 5.9i along c."]}, "run_times": {"this_property": ["r²SCAN single point with independent-particle optics (18 atoms, 216 k-points, 108-point k-mesh for the optics, 217 bands, k·p interpolation between the k-points): 65 s on 16 vCPUs (AMD EPYC)."]}}